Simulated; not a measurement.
{"material": "amorphous Sb₂₄Ge₈S₆₈", "family": "infrared chalcogenide glasses", "design": {"base": "S", "second": "Sb", "second_percent": 24, "third": "Ge", "third_percent": 8, "fourth": null, "fourth_percent": 0}, "nominal_atomic_percent": {"Ge": 8.0, "S": 68.0, "Sb": 24.0}, "method": "One cell of this glass, which learned potentials quenched from the melt and DFT then relaxed. One cell's values scatter about the glass's. The melts were cooled under a load, which was chosen to bring six trial glasses near their measured densities. So fast a quench leaves more disorder than a real glass has, and the composition may really crystallise or unmix. The cells were relaxed in r²SCAN+rVV10 at one k-point, without spin, first by VASP and then more tightly by our DFT code, which moved this cell's atoms by up to 1.31 Å. The density, the neighbours, the spectrum and HSE06's levels are our DFT code's, of the cells as it left them. The moduli, the formation energy and any dielectric constant are VASP's, of the cells as VASP had left them. A cell counts as relaxed if no force is over 0.15 eV/Å. A learned potential proposes how the ions follow a strain or a field, and directions in which it slides are pinned. That can leave one cell's modulus a fifth too high. The moduli are Voigt's averages, an upper bound. Neighbours are counted within 0.4 Å of the sum of their covalent radii but not across four-membered rings, and their means are over the atoms. The mean bond length averages each kind of bond's median. The formation energy is from the elements' crystals and molecules, whose runs had their own cutoff and k-meshes, with no correction. The electrons' responses are plain r²SCAN's. The spectrum is our DFT code's, of independent electrons on a 2×2×2 mesh, with the empty bands raised by HSE06's shift. Tauc's line is fitted where α is 100,000 to 400,000 per cm. The index is at 1550 nm, from that spectrum alone. The index leaves out the defects' absorption, below the Tauc gap or under 0.25 eV in r²SCAN. From that cut up to the foot of the range of Tauc's fit, or to 0.2 eV above the cut if that is higher, ε₂ is capped by a curve of Tauc's form, (1 − cut/E)², which is scaled to meet the spectrum there, so that ε₂ falls to zero with no step. That shape is a choice. The cut, and the share of ε₂ that the cap keeps, are the whole glass's. A nearly gapless cell's index can be a fifth from the others'. In plain r²SCAN this cell's gap is 0.71 eV at Γ, but 0.62 eV on the spectrum's mesh, so a gap at Γ overstates its band gap.", "check_against_measurements": {"summary": "Against measurements on chalcogenide films and glasses, this method's mean error, and its root-mean-square error in a change, were: density 3% low and 4% (32 cases, and 1 with no value); Young's modulus 14% low and 20% (32 cases); index 7% high and 11% (18 cases); dielectric constant κ 4% high and 24% (8 cases, and 2 with no value); Tauc gap 22% low and 29% (27 cases). Over amorphous materials of all sorts, they were 1% high and 2% for 50 bond lengths, and 1% high and 13% for 53 coordination numbers. Between like materials the Tauc gap did no better than predicting no change. There were too few cases to judge dielectric constant κ. No formation energy or thermal conductivity was compared. The check didn't have the cap on the spectrum, or our DFT code's relaxation, spectra and levels, so the errors with those are untested.", "properties": {"density": {"bar": "met", "least_change_taken_as_resolved": "10%"}, "Young's modulus": {"bar": "missed, with an error in a change of 20%, against a bar of 13% and 44% for predicting no change", "least_change_taken_as_resolved": "22%"}, "refractive index": {"bar": "missed, with an error in a change of 11%, against a bar of 3.5% and 22% for predicting no change", "least_change_taken_as_resolved": "13%"}, "mean bond length": {"bar": "missed, with an error in a change of 2.7% among films, against a bar of 2% and 22% for predicting no change", "least_change_taken_as_resolved": "4%"}, "mean coordination number": {"bar": "missed, with an error in a change of 13% (15% among films), against a bar of 10% and 69% for predicting no change", "least_change_taken_as_resolved": "17%"}}, "failed": {"Tauc gap, between like materials": "an error in a change of 29%, against a bar of 9% and 24% for predicting no change"}}, "atoms_in_the_cell": {"Ge": 8, "S": 68, "Sb": 24}, "density_g_per_cm3": 3.461, "mean_coordination": 2.46, "mean_bond_length_angstrom": 2.383, "formation_energy_ev_per_atom": -0.166, "refractive_index": 2.473, "tauc_gap_ev": 2.11, "hse06_gap_between_levels_at_gamma_ev": 1.142, "failures": ["It gave no response to a field. As VASP had left it, its gap in r²SCAN is under 0.25 eV, which is too narrow for a finite field.", "It gave no elastic constants. The learned potential, which proposes the ions' moves, kept sliding into other minima."], "structure_from_the_learned_potential": {"cubic_cell_side_angstrom": 13.793, "positions_angstrom": {"Ge": [[6.501, 10.649, 13.637], [6.736, 2.606, 11.924], [0.089, 4.164, 10.839], [1.65, 10.29, 5.141], [12.613, 3.321, 2.917], [0.768, 12.161, 0.162], [11.786, 6.132, 8.715], [3.495, 5.484, 0.848]], "S": [[0.61, 0.789, 4.959], [6.968, 3.347, 0.295], [11.574, 10.159, 11.453], [4.228, 4.772, 9.471], [6.771, 7.181, 8.273], [8.476, 0.735, 5.961], [11.363, 4.665, 1.67], [1.726, 12.981, 12.165], [13.617, 11.477, 4.721], [7.167, 4.166, 10.387], [1.34, 5.916, 11.35], [5.822, 11.896, 5.068], [8.441, 0.324, 2.526], [11.62, 6.796, 6.54], [2.774, 9.532, 13.261], [2.452, 3.648, 0.135], [8.241, 3.873, 3.926], [6.099, 0.089, 8.572], [8.376, 1.097, 11.722], [4.027, 0.679, 5.865], [5.825, 1.974, 1.275], [11.215, 2.117, 4.157], [9.92, 3.618, 7.447], [8.957, 8.387, 5.566], [4.665, 1.932, 11.618], [12.659, 8.283, 2.669], [11.66, 0.261, 7.074], [6.388, 3.364, 6.958], [10.932, 5.576, 5.076], [11.976, 7.276, 12.94], [6.329, 8.617, 12.745], [2.768, 10.017, 3.228], [12.776, 4.153, 8.906], [8.479, 11.478, 13.103], [5.01, 12.183, 12.873], [2.948, 11.205, 6.653], [4.535, 5.151, 2.781], [3.275, 8.252, 9.133], [1.595, 1.195, 1.549], [9.225, 12.047, 9.46], [13.491, 1.936, 1.25], [6.812, 0.166, 1.31], [1.563, 2.537, 10.727], [13.115, 7.853, 9.019], [4.645, 5.873, 12.772], [8.754, 5.69, 13.177], [1.551, 13.018, 2.121], [7.099, 8.462, 4.72], [0.89, 9.921, 0.147], [12.589, 13.655, 10.172], [4.033, 8.591, 3.943], [4.071, 6.083, 6.436], [5.693, 10.681, 1.923], [5.985, 10.562, 8.767], [11.299, 0.903, 8.97], [9.076, 8.423, 1.438], [9.878, 6.539, 9.805], [12.407, 12.614, 0.065], [0.652, 10.765, 9.377], [9.175, 9.807, 7.02], [0.277, 4.282, 4.222], [2.034, 7.029, 1.429], [10.622, 11.229, 3.052], [12.371, 3.74, 12.384], [2.797, 13.56, 9.257], [1.943, 3.114, 7.169], [0.733, 8.343, 5.681], [10.04, 0.686, 1.257]], "Sb": [[7.423, 10.731, 3.624], [11.215, 9.653, 1.223], [8.623, 5.104, 5.995], [3.25, 11.2, 11.406], [4.868, 8.418, 7.268], [13.26, 5.393, 0.202], [9.534, 4.524, 11.161], [1.193, 12.57, 7.76], [2.673, 6.489, 3.834], [2.443, 6.071, 8.337], [11.967, 11.343, 9.379], [3.318, 4.101, 11.645], [12.342, 9.364, 4.833], [7.256, 12.248, 7.142], [7.922, 9.119, 9.187], [8.098, 1.987, 8.16], [3.932, 1.713, 8.06], [7.452, 12.676, 10.999], [13.472, 8.575, 11.416], [8.806, 8.147, 12.794], [11.942, 13.297, 2.416], [12.806, 2.357, 6.043], [2.438, 2.408, 4.884], [6.748, 2.121, 4.805]]}}, "structure_relaxed_by_dft": {"cubic_cell_side_angstrom": 13.97, "positions_angstrom": {"Ge": [[6.652, 10.902, 0.041], [6.798, 2.722, 12.151], [0.172, 4.263, 10.887], [1.687, 10.396, 5.012], [12.652, 3.22, 2.703], [0.722, 12.234, 0.035], [12.087, 6.288, 8.894], [3.57, 5.551, 0.898]], "S": [[0.821, 0.731, 4.908], [7.133, 3.471, 0.307], [11.9, 10.322, 11.597], [4.255, 4.857, 9.573], [6.916, 7.35, 8.506], [8.352, 0.507, 6.495], [11.482, 4.705, 1.565], [1.673, 12.817, 12.096], [13.81, 11.557, 4.543], [7.291, 4.251, 10.551], [1.421, 6.006, 11.442], [6.059, 11.867, 5.487], [8.644, 0.406, 2.689], [11.817, 6.853, 6.72], [2.825, 9.569, 13.601], [2.528, 3.743, 0.138], [8.515, 3.676, 4.353], [5.5, 0.008, 8.9], [8.345, 1.112, 11.981], [4.177, 0.745, 5.985], [6.05, 2.103, 1.39], [11.525, 2.085, 4.228], [9.918, 3.309, 7.927], [9.063, 8.402, 5.771], [4.742, 2.081, 11.783], [12.673, 8.277, 2.909], [12.286, 13.467, 7.043], [6.362, 3.373, 7.157], [11.252, 5.266, 5.565], [12.186, 7.361, 13.124], [6.392, 8.832, 13.239], [2.859, 10.045, 3.167], [13.101, 4.304, 8.908], [8.545, 11.709, 13.132], [5.034, 12.36, 13.367], [2.879, 11.659, 6.405], [4.654, 5.202, 2.822], [3.374, 8.46, 9.192], [1.492, 1.194, 1.309], [8.898, 12.639, 9.255], [13.529, 1.908, 1.025], [6.987, 0.265, 1.5], [1.656, 2.636, 10.901], [13.404, 7.988, 9.275], [4.703, 6.0, 12.98], [8.795, 5.939, 13.296], [1.509, 13.19, 1.923], [7.227, 8.44, 4.82], [0.918, 10.007, 0.269], [11.991, 13.375, 10.352], [4.146, 8.703, 4.033], [4.309, 6.305, 6.568], [6.042, 11.058, 2.207], [6.094, 10.679, 9.102], [11.967, 0.594, 8.673], [9.207, 8.678, 1.467], [10.104, 6.599, 9.886], [12.534, 12.69, 13.917], [0.481, 11.058, 8.819], [9.189, 9.971, 7.095], [0.294, 4.118, 3.967], [2.085, 7.05, 1.576], [10.805, 11.439, 3.039], [12.566, 3.879, 12.372], [1.582, 0.523, 8.739], [2.251, 3.571, 6.546], [0.793, 8.527, 5.8], [10.188, 0.768, 1.327]], "Sb": [[7.723, 10.749, 3.952], [11.431, 9.737, 1.351], [8.88, 4.958, 6.399], [3.464, 11.193, 11.812], [5.05, 8.582, 7.375], [13.435, 5.42, 0.137], [9.656, 4.693, 11.369], [0.878, 12.864, 7.166], [2.854, 6.548, 3.944], [2.596, 6.282, 8.402], [12.049, 11.078, 9.262], [3.379, 4.253, 11.81], [12.536, 9.455, 5.034], [6.974, 12.598, 7.662], [8.109, 9.268, 9.32], [7.919, 2.08, 8.63], [3.578, 1.946, 8.051], [7.255, 12.96, 11.267], [13.732, 8.684, 11.717], [8.865, 8.391, 12.999], [12.116, 13.454, 2.283], [13.406, 2.652, 5.797], [2.795, 2.227, 4.572], [6.858, 2.045, 5.097]]}}, "structure_as_vasp_had_left_it": {"cubic_cell_side_angstrom": 13.942, "positions_angstrom": {"Ge": [[6.563, 10.835, 13.825], [6.737, 2.605, 12.063], [0.124, 4.261, 10.878], [1.699, 10.29, 5.094], [12.681, 3.324, 2.84], [0.739, 12.29, 0.196], [11.899, 6.209, 8.848], [3.599, 5.524, 0.778]], "S": [[0.673, 0.823, 4.962], [7.084, 3.356, 0.25], [11.737, 10.315, 11.498], [4.27, 4.806, 9.521], [6.882, 7.299, 8.38], [8.657, 0.491, 6.39], [11.475, 4.734, 1.623], [1.647, 13.122, 12.301], [13.822, 11.501, 4.66], [7.292, 4.135, 10.485], [1.409, 6.002, 11.372], [6.161, 11.997, 5.324], [8.519, 0.242, 2.677], [11.564, 6.92, 6.714], [2.801, 9.715, 13.388], [2.464, 3.737, 0.069], [8.36, 3.635, 4.115], [5.987, 0.101, 8.796], [8.274, 0.982, 11.921], [4.086, 0.675, 5.977], [5.992, 2.01, 1.341], [11.412, 2.189, 4.261], [9.947, 3.57, 7.63], [9.026, 8.576, 5.644], [4.666, 1.981, 11.719], [12.76, 8.355, 2.686], [12.176, 0.365, 7.325], [6.473, 3.247, 7.096], [11.041, 5.553, 5.304], [12.075, 7.363, 13.073], [6.331, 8.763, 13.055], [2.82, 10.028, 3.185], [12.931, 4.236, 8.947], [8.522, 11.598, 13.088], [5.095, 12.39, 13.0], [3.041, 11.214, 6.595], [4.665, 5.174, 2.709], [3.381, 8.347, 9.185], [1.537, 1.219, 1.484], [9.089, 12.399, 9.264], [13.565, 1.956, 1.196], [6.906, 0.175, 1.426], [1.586, 2.618, 10.746], [13.263, 7.901, 9.193], [4.736, 5.893, 12.831], [8.681, 5.891, 13.316], [1.495, 13.203, 2.126], [7.177, 8.53, 4.773], [0.915, 10.051, 0.157], [12.271, 13.714, 10.533], [4.157, 8.674, 3.919], [4.199, 6.171, 6.493], [5.841, 10.961, 2.009], [6.069, 10.701, 8.879], [11.406, 0.845, 9.062], [9.12, 8.631, 1.486], [9.991, 6.574, 9.969], [12.508, 12.7, 0.091], [0.706, 10.908, 9.399], [9.144, 10.057, 7.073], [0.252, 4.282, 4.164], [2.191, 7.127, 1.4], [10.804, 11.368, 3.128], [12.561, 3.859, 12.441], [2.573, 13.772, 9.223], [2.005, 3.277, 7.021], [0.76, 8.362, 5.702], [10.094, 0.682, 1.386]], "Sb": [[7.638, 10.758, 3.667], [11.32, 9.777, 1.28], [8.689, 5.046, 6.104], [3.221, 11.408, 11.57], [4.944, 8.474, 7.285], [13.39, 5.482, 0.177], [9.612, 4.653, 11.432], [1.251, 12.607, 7.579], [2.848, 6.542, 3.772], [2.535, 6.167, 8.398], [12.27, 11.392, 9.402], [3.337, 4.179, 11.709], [12.526, 9.397, 4.892], [7.294, 12.502, 7.47], [8.015, 9.228, 9.253], [8.168, 2.093, 8.513], [3.781, 1.775, 8.169], [7.277, 12.799, 11.101], [13.609, 8.644, 11.593], [8.816, 8.345, 12.974], [12.062, 13.451, 2.425], [13.23, 2.638, 5.93], [2.622, 2.327, 4.829], [6.939, 1.876, 5.03]]}}, "run_times": ["melt and quench on a learned NEP in LAMMPS, and an anneal on PET-MAD-S 1.6, 6 runs (100 atoms): 1,100 to 1,342 s each on 4 vCPUs (AMD EPYC).", "r²SCAN+rVV10 relaxation in our DFT code, 6 runs (100 atoms): 102 to 236 s each on 8 vCPUs (AMD EPYC, Intel Xeon).", "r²SCAN optical spectrum and HSE06 levels in our DFT code, 6 runs (100 atoms): 73 to 121 s each on 16 vCPUs (AMD EPYC, Intel Xeon)."]}